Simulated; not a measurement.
{"formula": "TlPuV2O8", "space_group": "C2/m", "property": "orbital make-up of the electronic states", "method": {"name": "r²SCAN+U (U = 1 eV on Pu and 1 eV on V), with Löwdin's projections of the states", "program": "dft", "known_error": "We haven't tested it with a U on an f shell, and without a U another choice of orbitals often changes a share by 10 to 60% of itself, and typically moves a centre by 0.1 eV, or by 0.3 for an early metal's d and 0.7 for a metal's p."}, "notes": ["The DFT code projects the states on free atoms' orbitals, made orthogonal by Löwdin's method, and our own script averages over energy, so counts and shares are approximate.", "A shell's centre is the mean energy of the middle 80% of its filled states, over all its element's atoms, and its marks are the means around their 10% and 90% points. Its count includes its share of the bonds, so a formally empty shell has one too.", "What a shell has below the lowest energy that is counted, as in the 2s bands of N, O and F, is left out, so its count can be short.", "Energies are from the valence-band top, and states are counted down to −12 eV, or −17 for Tl 6s. A shell may have gaps between its marks, so its centre is a mean and needn't be a level. Weight in a distant band can pull a mark far out, and the centre too.", "The U lowers the filled states of the shell that it acts on and raises the empty ones, so these figures depend on its size.", "In reality the 5f states of Pu are much changed by spin–orbit coupling and by correlation, which are left out, so their figures are only a rough guide.", "The shares of the highest filled and the lowest empty state are means over any states that are degenerate with them. Those within 0.3 eV can differ, since a flatter band nearby can outweigh that state.", "The rest of the states lies in shells that aren't named, such as most elements' outer s, or in no orbital, as between the atoms. Most metals' empty p shells aren't projected on, so their neighbours' counts and shares take in part of that weight.", "The d shell of Pu is wide enough to take in part of the neighbours' states, so its weight in the filled states can be too high.", "These states are calculated without spin–orbit coupling, which would split Tl 6p.", "The remaining notes are on the crystal's structure and ground state.", "r²SCAN+U can choose the wrong magnetic order, or give one to a crystal that really has none."], "caution": "The crystal's structure or ground state is in some doubt; see the notes after the results.", "structure": {"cell": {"a": 9.169, "b": 5.872, "c": 8.04, "beta": 92.76}, "sites": [["Tl", "2a", 0, 0, 0], ["Pu", "2c", 0, 0, 0.5], ["V", "4i", 0.3679, 0, 0.7134], ["O", "4i", 0.227, 0, 0.562], ["O", "4i", 0.3073, 0, 0.8985], ["O", "8j", 0.0276, 0.252, 0.313]], "relaxed_in": "r²SCAN+U (U = 1 eV on Pu and 1 eV on V)", "starting_structure": "a calculated one from the Alexandria database"}, "values": {"filled_shells": {"Tl 6s": {"electrons_per_atom": 1.9, "centre_eV": -1.97, "lower_mark_eV": -4.2, "upper_mark_eV": -0.4}, "Tl 6p": {"electrons_per_atom": 0.4, "centre_eV": -2.58, "lower_mark_eV": -3.7, "upper_mark_eV": -1.1}, "Pu 6d": {"electrons_per_atom": 1.5, "centre_eV": -3.43, "lower_mark_eV": -4.4, "upper_mark_eV": -1.6}, "Pu 5f": {"electrons_per_atom": 4.6, "centre_eV": -1.92, "lower_mark_eV": -3.3, "upper_mark_eV": -0.4}, "V 3d": {"electrons_per_atom": 2.9, "centre_eV": -3.1, "lower_mark_eV": -4.2, "upper_mark_eV": -1.6}, "O 2p": {"electrons_per_atom": 4.7, "centre_eV": -2.22, "lower_mark_eV": -4.0, "upper_mark_eV": -0.7}}, "shares_within_0.3_eV_of_the_valence_band_top_percent": {"O 2p": 62, "Pu 5f": 24, "Tl 6s": 9, "V 3d": 2, "the rest": 3}, "shares_within_0.3_eV_of_the_conduction_band_bottom_percent": {"Pu 5f": 86, "O 2p": 6, "V 3d": 6, "the rest": 3}, "shares_of_the_highest_filled_state_percent": {"O 2p": 60, "Pu 5f": 21, "Tl 6s": 14, "V 3d": 2, "the rest": 3}, "shares_of_the_lowest_empty_state_percent": {"Pu 5f": 67, "V 3d": 18, "O 2p": 9, "the rest": 6}, "other_spins_edge_below_the_valence_band_top_eV": 0.33, "other_spins_edge_above_the_conduction_band_bottom_eV": 0.6, "top_and_bottom_have_opposite_spins": false}, "ground_state": {"method": "r²SCAN+U", "program": "dft", "energy_above_hull_meV_per_atom": 67, "magnetic_order": "ferromagnetic", "kind_of_order_is_decided_in_this_method": false}, "notes_on_the_results": {"notes": ["The remaining notes are on the crystal's structure and ground state.", "The ground state's moments on plutonium are the spins alone, without the orbital moments that spin–orbit coupling brings. The real moments on plutonium, and their order, may be quite different, or they may vanish.", "The magnetic order is undecided, since the lowest states are too close to rank with confidence.", "The electrons with a U may settle in several states, and this is the lowest that a search found in this cell."]}, "run_times": {"this_property": ["r²SCAN+U single point with density of states (12 atoms, 75 k-points, 847-point k-mesh for the density of states, spin-polarised): 78 s on 16 vCPUs (Intel Xeon)."]}}